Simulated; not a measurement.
{"formula": "Rb2SnBr3Cl", "space_group": "Immm", "property": "relaxed structure and formation energy", "method": {"name": "r²SCAN+rVV10", "program": "dft"}, "notes": ["A learned potential took the relaxation's first steps, and DFT finished it. No distortion of lower symmetry was looked for, except any that an order of spins or orbitals brings, so the crystal may be unstable against one.", "The values with spin–orbit coupling rest on a further run, with no atom moved. All the others leave it out.", "The hull is built from a list of measured and predicted phases of these elements, in the same method. Most of those were relaxed by a learned potential and then loosely by DFT, which in a few left the potential's cell as it was.", "A label such as Br1 counts that element's sites, in the structure's order.", "The formation energy is relative to bcc Rb, grey Sn, solid Br₂ and Cl₂ molecules.", "Our list of phases has no other structure of this formula, so none was compared.", "The gap of a halide in r²SCAN+rVV10 is typically 25 to 35% too narrow, by our tests.", "With spin–orbit coupling a gap in r²SCAN+rVV10 is usually too narrow, so it needn't be nearer the real one than the gap without."], "values": {"formation_energy_eV_per_atom": -1.553, "energy_above_hull_meV_per_atom": 65, "cohesive_energy_eV_per_atom": 3.11, "band_gap_eV": 1.24, "gap_is_direct": true, "least_direct_gap_eV": 1.24, "density_g_per_cm3": 3.49, "volume_Å3_per_atom": 38.4, "magnetic_order": "none", "formation_energy_with_spin_orbit_eV_per_atom": -1.547, "band_gap_with_spin_orbit_eV": 1.12, "least_direct_gap_with_spin_orbit_eV": 1.12, "dimensions_of_bonding": 3, "is_polar": false, "nearest_neighbours_Å": {"Sn–Cl": 2.73, "Sn–Br": 2.85, "Rb–Br": 3.34}, "neighbours": {"Rb": "7 Br (1 at 3.34, 2 at 3.61 and 4 at 3.99 Å) and 2 Cl at 3.70 Å", "Sn": "2 Cl at 2.73 Å and 4 Br (2 at 2.85 and 2 at 2.93 Å) [SnCl₂Br₄ octahedron]", "Br1": "2 Sn at 2.85 Å (180° apart) and 4 Rb at 3.61 Å", "Br2": "1 Sn at 2.93 Å and 5 Rb (1 at 3.34 and 4 at 3.99 Å)", "Cl": "2 Sn at 2.73 Å (180° apart) and 4 Rb at 3.70 Å"}, "lowest_mixture_of_other_formulas": [{"formula": "Rb4Sn3Br8Cl2", "space_group": "Cmc2_1", "share_of_atoms": 0.747, "formation_energy_eV_per_atom": -1.497, "structure_is_from": "OQMD"}, {"formula": "RbBr", "space_group": "Pm-3m", "share_of_atoms": 0.154, "formation_energy_eV_per_atom": -1.985, "structure_is_from": "the Materials Project"}, {"formula": "Rb3SnCl5", "space_group": "Pnma", "share_of_atoms": 0.099, "formation_energy_eV_per_atom": -1.968, "structure_is_by_analogy": true}], "energy_above_that_mixture_meV_per_atom": 65}, "structure": {"cell": {"a": 5.463, "b": 5.696, "c": 17.275}, "sites": [["Rb", "4i", 0, 0, 0.3632], ["Sn", "2a", 0, 0, 0], ["Br", "2d", 0.5, 0, 0.5], ["Br", "4i", 0, 0, 0.1698], ["Cl", "2b", 0, 0.5, 0.5]], "relaxed_in": "r²SCAN+rVV10", "before_relaxation": {"source": "a calculated one from the Alexandria database", "space_group": "Immm", "cell": {"a": 5.58, "b": 5.838, "c": 17.624}, "sites": [["Rb", "4i", 0, 0, 0.3613], ["Sn", "2a", 0, 0, 0], ["Br", "2d", 0.5, 0, 0.5], ["Br", "4i", 0, 0, 0.1685], ["Cl", "2b", 0, 0.5, 0.5]]}}, "notes_on_the_results": {"notes": ["Through its 4 Br and 2 Cl, Sn shares corners with 4 Sn (Sn–Cl/Br–Sn 180°). That count leaves out Rb.", "The RbBr in the mixture lies 3 meV per atom below its usual form, which is in space group Fm-3m (COD 9009737).", "No moments survive from a start with parallel spins.", "The band gap is direct, at the zone-boundary point k = (0.5, 0.5, 0). Here k is in the reciprocal axes of the conventional cell."], "on_the_method": {"known_error": "On compounds with a large volume per atom in our tests, it missed measured formation enthalpies by 0.06 eV per atom and volumes by 1.7% on average. Its competing phases and elements may have used any of our builds. Put on one zero, their energies agreed within 0.13 meV per atom in nine of ten, but about one magnetic run in fifty ended in another state."}}, "run_times": {"relaxation_and_ground_state": ["The learned potential PET-MAD, first guess at the structure, which DFT may not use (7 atoms): 10 s on 4 vCPUs (AMD EPYC).", "r²SCAN+rVV10 single point, 2 runs (7 atoms): 10 s (36 k-points, spin-polarised) and 11 s (24 k-points) on 4 vCPUs (Intel Xeon).", "r²SCAN+rVV10 relaxation (7 atoms, 36 k-points, 6 steps): 20 s on 4 vCPUs (Intel Xeon).", "r²SCAN+rVV10 relaxation (7 atoms, 147 k-points, 5 steps): 10 s on 16 vCPUs (Intel Xeon).", "r²SCAN+rVV10 single point with band energies, 3 runs (7 atoms, 36 k-points): from 15 s (bands at 22 k-points) to 20 s (bands at 45 k-points) on 4 vCPUs (Intel Xeon), summing to 51 s.", "r²SCAN+rVV10+SOC single point with band energies, 2 runs (7 atoms, 24 k-points): 7 s (bands at 8 k-points) and 19 s (with a search for the band edges over many further k-points) on 16 vCPUs (Intel Xeon).", "Together these used 16 vCPU-minutes."]}}